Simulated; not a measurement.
{"formula": "Y4TiO4Se4", "space_group": "C2/m", "property": "surface energy and band edges", "of": {"face": "(0 1 0)", "termination": "Se (out of Y4TiO4Se4), with Y4TiO4Se3 (out of Y4TiO4Se4) at 1.86 Å and Y4TiO4Se4 at 3.72 Å beneath it as cut"}, "method": {"name": "r²SCAN on a slab, with HSE06 for the band edges that are marked so", "program": "dft", "known_error": "In our tests on ten faces, ionisation energies were on average 0.4 eV off in HSE06 and 0.8 in r²SCAN, and up to 1.1 and 1.7 too low (MgO), and seven faces' affinities 0.3 and 0.4 eV off on average, and up to 0.9 and 1.2; the surface energy is untested."}, "notes": ["The band edges are the crystal's own, and leave out the face's states in the gap.", "The cut isn't flat, but goes round some atoms.", "The slab is bare and stoichiometric. A learned potential (PET-OMat) chose its cut and starting positions, from which r²SCAN relaxed it, with its middle held. A reconstruction may have been missed."], "caution": "Some of these results are doubtful; see the notes after them.", "structure": {"cell": {"a": 15.686, "b": 3.719, "c": 9.623, "beta": 117.78}, "sites": [["Y", "4i", 0.2227, 0, 0.3284], ["Y", "4i", 0.4745, 0, 0.6688], ["Ti", "2a", 0, 0, 0], ["O", "4i", 0.0519, 0, 0.2223], ["O", "4i", 0.3173, 0, 0.59], ["Se", "4i", 0.1162, 0, 0.6332], ["Se", "4i", 0.3774, 0, 0.9837]], "relaxed_in": "r²SCAN", "starting_structure": "a guess, made by putting other elements into another crystal's structure, and relaxing or resizing it with learned potentials", "slab": {"atoms": 117, "thickness_A": 16.7, "surface_cell": {"a": 9.62, "b": 14.07, "gamma": 80.5}}}, "values": {"surface_energy_J_per_m2": 0.95, "ionisation_energy_eV": 5.75, "electron_affinity_eV": 5.11, "ionisation_energy_hse06_eV": 6.03, "electron_affinity_hse06_eV": 4.83, "gap_at_face_eV": 0.13, "filled_surface_states_above_valence_top_eV": 0.38, "empty_surface_states_below_conduction_bottom_eV": 0.13, "tensile_surface_stress_averaged_over_directions_N_per_m": 0.7, "outer_atoms_move_out_from_slab_middle_A": {"Se": -0.15}}, "ground_state": {"method": "r²SCAN", "program": "dft", "energy_above_hull_meV_per_atom": 0, "magnetic_order": "none"}, "notes_on_the_results": {"notes": ["Relaxing moves O atoms by up to 1.1 Å, so the values are of a face that has rearranged, and may no longer end as it was cut.", "The cut breaks 12.0 Y–Se (3.02 to 3.25 Å), 6.0 Y–O (2.22 to 2.27 Å) and 3.0 Ti–Se (2.63 Å) bonds per nm², besides 3.0 Y–Y (3.62 Å) contacts, for the two new faces together.", "The remaining notes are on the crystal's structure and ground state.", "At its size, the gap in r²SCAN is typically 20 to 40% too narrow, by our tests, and can be under half the real one."]}, "run_times": {"this_property": ["The learned potential PET-OMat, first guess at the structure, which DFT may not use (13 atoms): 9 s on 4 vCPUs (AMD EPYC).", "The learned potential PET-OMat, screening and relaxations of candidate slabs, 3 runs (at most 128 atoms): from 46 s (1 face) to 6.6 min (16 faces) on 16 vCPUs, summing to 8.2 min.", "r²SCAN relaxation in a fixed cell, 6 runs (cell with vacuum): from 35 s (39 atoms, 18 k-points, 5 steps) to 4.2 min (117 atoms, 6 k-points, 8 steps) on 16 vCPUs (Intel Xeon), summing to 10 min.", "r²SCAN single point, 9 runs: from 20 s (13 atoms, 114 k-points) to 71 s (78 atoms, 4 k-points, cell with vacuum) on 16 vCPUs, summing to 7.2 min.", "r²SCAN single point, 4 runs: from 26 s (13 atoms, 120 k-points) to 50 s (26 atoms, 10 k-points, cell with vacuum) on 4 vCPUs (Intel Xeon), summing to 2.6 min.", "r²SCAN single point with band energies, 3 runs (cell with vacuum): from 57 s (39 atoms, 24 k-points, bands at 24 k-points) to 5.2 min (117 atoms, 6 k-points, bands at 14 k-points) on 16 vCPUs (Intel Xeon), summing to 7.6 min.", "r²SCAN single point with band energies (13 atoms, 81 k-points, bands at 1 k-point): 20 s on 4 vCPUs (Intel Xeon).", "HSE06 single point with band energies (13 atoms, 81 k-points, bands at 5 k-points): 44 s on 16 vCPUs (Intel Xeon).", "HSE06 single point, 3 runs (cell with vacuum): from 61 s (26 atoms, 10 k-points) to 9.1 min (78 atoms, 4 k-points) on 16 vCPUs (Intel Xeon), summing to 12 min.", "Together these used 12 vCPU-hours.", "These runs were for 3 cuts of its faces together."]}}